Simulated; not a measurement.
{"formula": "C7H13Cl2N3O2", "space_group": "P2_1", "property": "band gap", "method": {"name": "HSE06, without phonons or spin–orbit coupling, but for the values that name the coupling", "program": "dft", "known_error": "In our tests on crystals of molecules or rare-gas atoms, HSE06's gap was 2 to 4.6 eV narrower than our G₀W₀'s and 3.8 narrower than one measured band gap, though 0.3 above one edge of absorption."}, "notes": ["Coordinates of k are in the reciprocal axes of the conventional cell."], "structure": {"cell": {"a": 8.214, "b": 6.837, "c": 9.307, "beta": 94.08}, "sites": [["C", "2a", 0.0421, 0, 0.2578], ["C", "2a", 0.0532, 0.309, 0.769], ["C", "2a", 0.1919, 0.9693, 0.3535], ["C", "2a", 0.2153, 0.3455, 0.8522], ["C", "2a", 0.3408, 0.9203, 0.5582], ["C", "2a", 0.3516, 0.9594, 0.3234], ["C", "2a", 0.3542, 0.3771, 0.0791], ["H", "2a", 0.03, 0.0494, 0.8804], ["H", "2a", 0.038, 0.6053, 0.6946], ["H", "2a", 0.104, 0.7265, 0.0708], ["H", "2a", 0.0763, 0.0606, 0.1557], ["H", "2a", 0.0813, 0.2464, 0.6659], ["H", "2a", 0.0832, 0.9369, 0.552], ["H", "2a", 0.1302, 0.6045, 0.2323], ["H", "2a", 0.3241, 0.3616, 0.1905], ["H", "2a", 0.3728, 0.8978, 0.6715], ["H", "2a", 0.4081, 0.9693, 0.2229], ["H", "2a", 0.4032, 0.5219, 0.0588], ["H", "2a", 0.4411, 0.2665, 0.0499], ["H", "2a", 0.4337, 0.4233, 0.5328], ["O", "2a", 0.2013, 0.3511, 0.9938], ["O", "2a", 0.3407, 0.3695, 0.7945], ["N", "2a", 0.046, 0.6648, 0.1564], ["N", "2a", 0.1893, 0.9432, 0.5], ["N", "2a", 0.441, 0.93, 0.4522], ["Cl", "2a", 0.1843, 0.4511, 0.431], ["Cl", "2a", 0.2253, 0.8621, 0.9082]], "relaxed_in": "r²SCAN+rVV10", "starting_structure": "a measured one from the Crystallography Open Database"}, "values": {"band_gap_eV": 5.62, "gap_type": "indirect, but nearly direct", "valence_top_at": "zone-boundary point k = (0, 0, 0.5)", "conduction_bottom_at": "Γ", "least_direct_gap_eV": 5.64, "least_direct_gap_at": "Γ", "band_gap_with_spin_orbit_eV": 5.61}, "ground_state": {"method": "r²SCAN+rVV10", "program": "dft", "energy_above_hull_meV_per_atom": 182, "band_gap_eV": 4.64, "magnetic_order": "none"}, "notes_on_the_results": {"notes": ["The gap with spin–orbit coupling is HSE06's, less the 0.01 eV that the coupling takes from the gap in r²SCAN on this structure.", "The remaining notes are on the crystal's structure and ground state.", "Its volume ends 6% smaller than in the measured structure from which it began. The calculation leaves out thermal and zero-point expansion."]}, "run_times": {"this_property": ["HSE06 single point with band energies (54 atoms, 12 k-points, bands at 7 k-points): 33 s on 16 vCPUs (AMD EPYC).", "r²SCAN single point, 2 runs (54 atoms): 6 s (24 k-points) and 18 s (72 k-points) on 16 vCPUs (AMD EPYC).", "r²SCAN single point with band energies, 2 runs (54 atoms, 24 k-points): 21 s (bands at 41 k-points) and 31 s (bands at 69 k-points) on 16 vCPUs (AMD EPYC).", "r²SCAN+SOC single point with band energies (54 atoms, 24 k-points, with a search for the band edges over many further k-points): 2.3 min on 16 vCPUs (AMD EPYC).", "Together these used 66 vCPU-minutes.", "Of these, the runs added for a study of the band edges with spin–orbit coupling (methods run: r²SCAN, r²SCAN+SOC) used 57 vCPU-minutes.", "A calculation may also rest on runs that weren't added for it."]}}